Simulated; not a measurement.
{"formula": "BaSiSe3", "space_group": "P2_1/c", "property": "refractive index and optical absorption", "method": {"name": "r²SCAN+rVV10 by independent particles, moved to HSE06's gap, without excitons, local fields, phonons or spin–orbit coupling", "program": "dft", "known_error": "In our tests on 54 crystals with direct gaps over 1.2 eV, it missed the refractive index measured below the gap by 3% on average, while Abbe numbers were about a quarter too high, and absorption near the edge was often only half the measured."}, "notes": ["The onsets share the error of HSE06's gap. In our tests on 150 semiconductors to which it gave 1 to 4 eV, HSE06 missed the measured gap by 0.3 eV on average, and was up to about 1 eV too narrow in ionic ones.", "Coordinates of k are in the reciprocal axes of the conventional cell.", "The remaining notes are on the crystal's structure and ground state.", "The gap in r²SCAN+rVV10 is typically 20 to 30% too narrow, by our tests."], "structure": {"cell": {"a": 6.209, "b": 9.032, "c": 12.507, "beta": 107.61}, "sites": [["Ba", "4e", 0.1424, 0.1787, 0.1912], ["Si", "4e", 0.1171, 0.6048, 0.0965], ["Se", "4e", 0.0112, 0.1652, 0.9124], ["Se", "4e", 0.2062, 0.5478, 0.9343], ["Se", "4e", 0.3542, 0.5309, 0.2581]], "relaxed_in": "r²SCAN+rVV10", "starting_structure": "a calculated one from the Alexandria database"}, "values": {"refractive_index_at_long_wavelengths": 2.18, "electronic_permittivity": 4.75, "refractive_index_at_589_nm": 2.29, "refractive_index_at_589_nm_by_polarisation": {"along a": 2.19, "along b": 2.33, "perpendicular to the ab plane": 2.34}, "birefringence_at_long_wavelengths": 0.126, "birefringence_at_589_nm": 0.153, "abbe_number": 15, "onset_of_direct_absorption_at_1_per_μm_eV": 3.32, "onset_above_band_gap_eV": 0.11, "onset_of_direct_absorption_at_10_per_μm_eV": 3.86, "direct_absorption_at_589_nm_per_μm": 0, "efficiency_of_an_ideal_solar_cell_0.5_μm_thick_by_direct_absorption_percent": 2.0}, "ground_state": {"method": "r²SCAN+rVV10", "program": "dft", "energy_above_hull_meV_per_atom": 88, "magnetic_order": "none"}, "notes_on_the_results": {"notes": ["Every transition is moved up by 0.58 eV, which makes the least direct gap 3.29 eV, as in HSE06. The band gap in HSE06 is 3.21 eV, and without phonons nothing is absorbed between the two.", "The transition across r²SCAN+rVV10's least direct gap, at a point near k = (0.36, 0, −0.71), is weak: its Kane energy 2|p|²/m is 0.25 eV, as a mean over polarisations. The first transition at that point whose mean Kane energy is 1 eV or more lies 1.22 eV higher.", "Some polarisation reaches 1 per μm at 3.29 eV, and at 3.43 eV all of them do, a spread of 0.14 eV. The first polarisation lies along b and the last at 46° from c, 90° apart.", "Up to 10 eV, the mean ε₂, smoothed by 0.1 eV, has peaks of 7.4 at 6.2 eV and 8.0 at 7.7 eV.", "The remaining notes are on the crystal's structure and ground state.", "Another structure of this formula, one from Alexandria in space group C2/m, lies 65 meV per atom below the crystal."]}, "run_times": {"this_property": ["HSE06 single point with band energies (20 atoms, 16 k-points, bands at 8 k-points): 54 s on 32 vCPUs (Intel Xeon).", "r²SCAN+rVV10 single point with independent-particle optics (20 atoms, 30 k-points, 259 bands, k·p interpolation between the k-points): 29 s on 16 vCPUs (AMD EPYC).", "r²SCAN+rVV10 single point with independent-particle optics (20 atoms, 30 k-points, 1 k-point for the optics, 67 empty bands): 42 s on 16 vCPUs (Intel Xeon).", "Together these used 48 vCPU-minutes."]}}